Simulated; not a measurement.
{"step": "CH3CH2I* → C2H5* + I*", "covered_by": "Br*, 6 in the cell, or 5.3 a nm²", "face": "Mo(110)", "about": "Part of a network of reactions for the thermal atomic layer deposition of Mo on itself. The slab was cut from the crystal at rev-vdW-DF2's lattice (a = 3.149 Å), and is 6.7 Å thick, with its lowest 50% of atoms held. In rev-vdW-DF2's tests of this slab with Cl, CO and an adatom, a finer k-mesh than the energies' moved an energy of adsorption by up to 0.03 eV (1.5%), a wider cell (where the site was the same) by 0.02 eV (0.8%), and more held layers by 0.02 eV (0.9%), where the percentages are of those energies' mean size. ", "method": "Plane-wave PAW DFT in our DFT code. rev-vdW-DF2 made the structures and vibrations, from starts that learned potentials proposed, and r²SCAN+rVV10, optB88-vdW and RPBE are single points on those structures. optB88-vdW is close kin to rev-vdW-DF2, so their agreement shows little. RPBE has no dispersion, so it binds large fragments too weakly, to the slab and to each other. A star marks what is adsorbed. Energies are electronic, with no zero-point energy unless they say so. PET-MAD ran with D3 dispersion. The slab is Mo64, with its lowest 32 atoms held, in a cell of 1.12 nm² by 25 Å, with a dipole correction. Its k-mesh is 2×2 shifted for structures and 3×3 for energies, which are extrapolated from a Gaussian smearing of 0.2 eV. Each energy had a search for lower electronic states. rev-vdW-DF2's also tested for a magnet, and the other methods have spin only where it found one. In a bond or a structure the slab's atoms are marked (s) and the layer's (l), and z is from the slab's highest atom under the layer alone. Atoms count as bonded within 1.22 times the sum of their covalent radii plus 0.1 Å, and hollows of different stacking aren't told apart. Wavenumbers are with the slab held still, so by the reduced mass the stretch of a bond to one of its atoms is too low, by up to about half where that atom is much the lighter. The layer is held still too, so the stretch of a heavy atom's bond to one of its light atoms can be several times too low. The layer's copies are spectators, and whatever the equation names is added to them. Every structure has that same count, which stay whole on the slab but are arranged anew, and its energy is taken against the layer alone, as its own search arranged it, which needn't be the lowest way. What is added can squeeze the spectators into the rest of a small cell, which can cost more than on a wide face at this coverage. Only a metal atom that is added, bare or in a complex, may bond to spectators, and not if one of its ligands is their like. Any other bond to one counts as another species, and so as another step. Whether such a layer would form, or last at a process's temperature, isn't tested here. Each reactant and product is at its lowest found, in a cell of its own with the whole layer.", "the_layer_alone_in_rev-vdW-DF2": {"copies_by_their_bonds": {"Br to 3 Mo": 6}}, "search": "The learned potential PET-MAD began 18 scans and 40 guesses with the bonds half made, tried tops in 64 further arrangements of the spectators, and refined the lowest. DFT tried 2 of its lowest paths, and a lower one may exist. Moves between sites, of the spectators too, are taken to be faster than the step.", "known_errors": ["Against 15 barriers of small molecules on Ru, Rh, Ir and NiAl, derived from measurements (three are those of functionals that match molecular beams, one of them RPBE), the mean absolute error was 0.41 eV (46% of the mean size) in rev-vdW-DF2, 0.50 (55%) in r²SCAN+rVV10, 0.35 (39%) in optB88-vdW and 0.16 (18%) in RPBE. On average rev-vdW-DF2 put the 7 from the gas 0.56 eV (77%) too low, the 5 splittings on the surface 0.29 eV (31%) too low and the 3 recombinations 0.28 eV (22%) too high. In rev-vdW-DF2, 29 differences between them of over 0.2 eV (0.87 on average) were 58% off, and 86% had the right sign. So rev-vdW-DF2 missed our pass mark (0.2 eV and 25%, with differences under 50% off and 85% right in sign). RPBE met it. Trends between faces are barely tested. No measured case had a halogen, a precursor or a large ligand, or was on Mo or a silicide.", "That check is of clean faces. Among spectators only two values were checked, water's binding among O on Ru and CO's barrier to burning among O on Rh (with 0.44 of a layer, against the measured 0.5), and the mean absolute error was 0.18 eV (20% of the mean size) in rev-vdW-DF2, 0.33 (37%) in r²SCAN+rVV10, 0.18 (21%) in optB88-vdW and 0.27 (30%) in RPBE. These are too few for a pass.", "A lower arrangement may exist. A fragment that is no step's reactant has seldom had such a start.", "Of 161 random states and tops on covered faces, a search twice as long from another seed found one lower by over 0.1 eV for 29 (18%), by 1.12 eV at most, and only a higher one for 25. It found one for 1 of the 2 that had none.", "In 14 random cases with no spin in the narrower cells, VASP's r²SCAN+rVV10 gave the saddles' heights over their two ends within 0.008 eV of this program's on average (1.0% of their mean size), and 0.04 eV at worst."], "outcome": "The top is a saddle that was converged on DFT's forces, with a negative curvature along its mode. DFT relaxations from its two sides gave the structures before and after it. Those could stop at 0.05 eV/Å, so either may be a shelf and no true minimum.", "top_above_the_reactants_eV": {"covered": {"rev-vdW-DF2": 0.45, "r²SCAN+rVV10": 0.57, "optB88-vdW": 0.39, "RPBE": 0.61, "range": "0.22 eV, 44% of their mean size (0.18 eV without RPBE)"}, "clean": {"rev-vdW-DF2": 0.25, "r²SCAN+rVV10": 0.24, "optB88-vdW": 0.26, "RPBE": 0.31}}, "top_above_the_free_molecule_eV": {"covered": {"rev-vdW-DF2": -0.45, "r²SCAN+rVV10": -0.48, "optB88-vdW": -0.49, "RPBE": 0.8, "range": "1.29 eV, 232% of their mean size (0.04 eV without RPBE)", "signs": "differ, but only by RPBE's"}, "clean": {"rev-vdW-DF2": -1.16, "r²SCAN+rVV10": -1.31, "optB88-vdW": -1.15, "RPBE": -0.24}}, "top_above_the_products_eV": {"covered": {"rev-vdW-DF2": 1.71, "r²SCAN+rVV10": 1.97, "optB88-vdW": 1.59, "RPBE": 1.35, "range": "0.62 eV, 37% of their mean size (0.38 eV without RPBE)"}, "clean": {"rev-vdW-DF2": 2.32, "r²SCAN+rVV10": 2.55, "optB88-vdW": 2.22, "RPBE": 2.0}}, "reaction_energy_eV": {"covered": {"rev-vdW-DF2": -1.27, "r²SCAN+rVV10": -1.4, "optB88-vdW": -1.2, "RPBE": -0.73, "range": "0.67 eV, 58% of their mean size (0.20 eV without RPBE)", "signs": "agree"}, "clean": {"rev-vdW-DF2": -2.07, "r²SCAN+rVV10": -2.31, "optB88-vdW": -1.96, "RPBE": -1.69}}, "rise_of_the_top_from_the_clean_face_eV": {"rev-vdW-DF2": 0.71, "r²SCAN+rVV10": 0.83, "optB88-vdW": 0.66, "RPBE": 1.05, "range": "0.39 eV, 48% of their mean size (0.17 eV without RPBE)", "signs": "agree"}, "rates": {"about": "By transition-state theory, at kT/h over the highest in free energy of the top and the two sides, with no tunnelling, diffusion or count of equivalent paths. Where two fragments meet, a constant is per site, and is to be multiplied by both coverages. The adsorbate's atoms vibrate harmonically on a rigid slab, with imaginary modes and those under 50 cm⁻¹ raised to that, which understates the entropy of what is loosely bound. They leave out the layer's own vibrations and the entropy of its arrangements.", "°C": [200, 300, 400], "forward": {"rev-vdW-DF2_zero_point_change_to_the_top_eV": -0.07, "rev-vdW-DF2_prefactor_over_the_top_at_300_°C_per_s": "5.7e+12", "log10_rate_constant_per_s": {"rev-vdW-DF2": [8.7, 9.5, 10.0], "r²SCAN+rVV10": [7.4, 8.3, 9.0], "optB88-vdW": [9.3, 10.0, 10.4], "RPBE": [6.9, 8.0, 8.7], "range": [2.4, 2.0, 1.7], "range_without_RPBE": [1.9, 1.7, 1.4]}}, "backward": {"rev-vdW-DF2_zero_point_change_to_the_top_eV": -0.01, "rev-vdW-DF2_prefactor_over_the_top_at_300_°C_per_s": "7.5e+13", "log10_rate_constant_per_s": {"rev-vdW-DF2": [-4.4, -1.1, 1.2], "r²SCAN+rVV10": [-7.1, -3.4, -0.8], "optB88-vdW": [-3.1, 0.0, 2.1], "RPBE": [-0.5, 2.1, 3.9], "range": [6.6, 5.5, 4.7], "range_without_RPBE": [4.0, 3.4, 2.9]}}, "from_the_gas": {"about": "Of an ideal gas that is trapped at every collision, and then either leaves or takes this step, on 15 sites a nm². It assumes a free way to where the path begins, which may be a ready hole in the layer, so the real chance may be orders of magnitude lower.", "collisions_per_site_and_s_at_10_Pa": [6500.0, 5900.0, 5400.0], "log10_chance_per_collision_if_the_way_in_is_free": {"rev-vdW-DF2": [0.0, -0.1, -0.3], "r²SCAN+rVV10": [0.0, -0.1, -0.2], "optB88-vdW": [0.0, 0.0, -0.1], "RPBE": [-12.1, -10.5, -9.3], "range": [12.1, 10.5, 9.2], "range_without_RPBE": [0.0, 0.1, 0.2]}}}, "in_rev-vdW-DF2": {"apart": {"CH3CH2I*": "I to 3 Mo", "C2H5*": "C to 3 Mo; C to 1 Mo; H to 1 Mo", "I*": "I to 4 Mo"}, "along_the_path": {"before": {"eV_against_the_top_on_the_structures_mesh": -0.28, "parting_C5–I8_Å": 2.28, "bonded": "I to 2 Mo"}, "top": {"eV_against_the_top_on_the_structures_mesh": 0.0, "parting_C5–I8_Å": 2.72, "bonded": "I to 3 Mo"}, "after": {"eV_against_the_top_on_the_structures_mesh": -1.61, "parting_C5–I8_Å": 3.54, "bonded": "C to 2 Mo; H to 1 Mo; I to 3 Mo"}}, "at_the_top": {"bonds_to_the_slab_Å": {"I8–Mo(s)": [2.75, 2.88, 3.29]}, "own_bonds_Å": {"C1–H2": 1.1, "C1–H3": 1.1, "C1–H4": 1.11, "C1–C5": 1.49, "C5–H6": 1.09, "C5–H7": 1.1}, "bader_charge_e": -0.25, "bader_charges_e": {"C1": 0.03, "H2": 0.02, "H3": 0.01, "H4": 0.03, "C5": -0.14, "H6": 0.03, "H7": -0.01, "I8": -0.22}, "work_function_eV": {"the_layer_alone": 4.43, "with_it": 4.07}, "wavenumbers_cm-1": "127i 46 56 73 116 123 135 185 232 617 661 817 927 1047 1175 1329 1372 1412 1421 2880 2886 2962 3008 3092", "to_the_nearest_spectators_Å": ["H6–Br(l) 2.85", "H4–Br(l) 3.38", "I8–Br(l) 3.67"], "structure_Å": "C1 0.00 0.00 4.14; H2 -0.77 -0.18 4.90; H3 0.97 -0.33 4.53; H4 0.07 1.10 4.00; C5 -0.35 -0.67 2.86; H6 -1.36 -0.57 2.47; H7 0.47 -0.81 2.13; I8 -0.59 -3.34 2.38; Mo(s) -1.66 -2.97 -0.12; Mo(s) -0.77 -5.57 -0.02; Mo(s) 1.07 -3.01 0.05; Br(l) -4.14 -1.09 2.09; Br(l) -0.62 3.80 2.09; Br(l) 2.90 -2.23 2.11"}}, "notes": ["In RPBE the reactant lies above the free molecule at this structure, so barriers and rates from that state mean little there."], "doubts": ["The barrier to getting through the layer from the gas has no estimate here, and may be what limits this step."], "run_times": ["a search for a fragment's layers with the learned potential PET-MAD (78 atoms): 1,186 s on 16 vCPUs (AMD EPYC).", "anneals by molecular dynamics, and relaxations with a learned potential, and not DFT (70 atoms): 137 s on one shared H100.", "relaxations with a learned potential, and not DFT (70 atoms): 1 s on one shared H100.", "rev-vdW-DF2 relaxation of a slab in our DFT code, 5 runs (70 atoms): 35 to 73 s each on 16 vCPUs (AMD EPYC, Intel Xeon).", "rev-vdW-DF2 single point on a slab in our DFT code, with a search for lower electronic states, 4 runs (70 to 78 atoms): 18 to 619 s each on 16 vCPUs (AMD EPYC, Intel Xeon).", "a search for a fragment's poses with the learned potential PET-MAD (72 atoms): 280 s on 16 vCPUs (AMD EPYC).", "a search for a step's saddles with the learned potential PET-MAD, 2 runs (72 to 78 atoms): 686 to 1,417 s each on 16 vCPUs (AMD EPYC).", "a search for a fragment's poses among spectators with the learned potential PET-MAD (78 atoms): 235 s on 16 vCPUs (AMD EPYC).", "rev-vdW-DF2 search for a saddle and its ends in our DFT code, with the learned potential PET-MAD choosing the steps (78 atoms): 2,075 s on 16 vCPUs (Intel Xeon).", "r²SCAN+rVV10 single point on a slab in our DFT code, with a search for lower electronic states, 2 runs (70 to 78 atoms): 139 to 720 s each on 16 vCPUs (AMD EPYC, Intel Xeon).", "optB88-vdW single point on a slab in our DFT code, with a search for lower electronic states, 2 runs (70 to 78 atoms): 65 to 286 s each on 16 vCPUs (Intel Xeon).", "RPBE single point on a slab in our DFT code, with a search for lower electronic states, 2 runs (70 to 78 atoms): 48 to 60 s each on 16 vCPUs (AMD EPYC, Intel Xeon).", "rev-vdW-DF2 force constants of an adsorbate by finite differences in our DFT code, 2 runs (78 atoms): 344 to 465 s each on 16 vCPUs (AMD EPYC)."]}